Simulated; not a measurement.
{"formula": "Zn2CoTa2O8", "space_group": "C2/c", "property": "relaxed structure and formation energy", "method": {"name": "r²SCAN+U (U = 2.3 eV on Co)", "program": "dft", "known_error": "On oxides and halides with a U in our tests, it missed measured formation enthalpies by 0.03 eV per atom and volumes by 1% on average. Its competing phases and elements may have used any of our builds. Put on one zero, their energies agreed within 0.13 meV per atom in nine of ten, but about one magnetic run in fifty ended in another state."}, "notes": ["A learned potential took the relaxation's first steps, and DFT finished it. No distortion of lower symmetry was looked for, except any that an order of spins or orbitals brings, so the crystal may be unstable against one.", "The values with spin–orbit coupling rest on a further run, with no atom moved and the spins started along c. All the others leave it out.", "The hull is built from a list of measured and predicted phases of these elements, in the same method. Most of those were relaxed by a learned potential and then loosely by DFT, which in a few left the potential's cell as it was.", "The energies of the metals with a U, and of O₂, F₂ and Cl₂, each have a shift that is fitted to measured formation enthalpies.", "A label such as O1 counts that element's sites, in the structure's order.", "The formation energy is relative to hcp Zn, Co's fitted energy, bcc Ta and O₂'s fitted energy.", "Our list of phases has no other structure of this formula, so none was compared.", "The relaxed crystal is itself among the listed phases, one from the Materials Project.", "In our tests on oxides, the gap in r²SCAN with a U missed measured ones by 0.5 eV on average, and was about as often too wide as too narrow.", "r²SCAN+U can choose the wrong magnetic order, or give one to a crystal that really has none."], "caution": "Some of these results are doubtful; see the notes after them.", "structure": {"cell": {"a": 19.023, "b": 5.884, "c": 5.216, "beta": 90.1}, "sites": [["Zn", "8f", 0.2197, 0.1536, 0.2643], ["Co", "4e", 0, 0.1431, 0.25], ["Ta", "8f", 0.1145, 0.3401, 0.7622], ["O", "8f", 0.0583, 0.1244, 0.9111], ["O", "8f", 0.0691, 0.3862, 0.4259], ["O", "8f", 0.1793, 0.398, 0.0611], ["O", "8f", 0.1929, 0.1459, 0.6339]], "relaxed_in": "r²SCAN+U (U = 2.3 eV on Co)", "before_relaxation": {"source": "a calculated one from the Materials Project", "space_group": "C2/c", "cell": {"a": 19.316, "b": 5.934, "c": 5.286, "beta": 90.18}, "sites": [["Zn", "8f", 0.218, 0.1538, 0.2704], ["Co", "4e", 0, 0.1414, 0.25], ["Ta", "8f", 0.114, 0.3431, 0.7673], ["O", "8f", 0.058, 0.1247, 0.9122], ["O", "8f", 0.0688, 0.3843, 0.4299], ["O", "8f", 0.1769, 0.3975, 0.0684], ["O", "8f", 0.1931, 0.1491, 0.6414]]}}, "values": {"formation_energy_eV_per_atom": -2.462, "energy_above_hull_meV_per_atom": 12, "band_gap_eV": 3.34, "gap_is_direct": false, "least_direct_gap_eV": 3.49, "density_g_per_cm3": 7.73, "volume_Å3_per_atom": 11.23, "magnetic_order": "ferromagnetic", "kind_of_order_is_decided_in_this_method": false, "net_moment_μB_per_formula_unit": 3.0, "formation_energy_with_spin_orbit_eV_per_atom": -2.46, "band_gap_with_spin_orbit_eV": 3.32, "dimensions_of_bonding": 3, "is_polar": false, "nearest_neighbours_Å": {"Ta–O": 1.83, "Zn–O": 1.94, "Co–O": 2.09}, "neighbours": {"Zn": "6 O (4 at 1.94 to 2.11 and 2 at 2.58 to 2.60 Å) [ZnO₆ octahedron, uneven bonds, angles 67 to 116°]", "Co": "6 O (2 at 2.09, 2 at 2.10 and 2 at 2.15 Å) [CoO₆ octahedron, angles 83 to 96°]", "Ta": "6 O at 1.83 to 2.24 Å [TaO₆ octahedron, uneven bonds, angles 74 to 103°]", "O1": "1 Ta at 1.83 Å and 2 Co at 2.09 and 2.10 Å", "O2": "2 Ta at 1.97 and 2.02 Å and 1 Co at 2.15 Å", "O3": "3 Zn (1 at 1.94, 1 at 2.58 and 1 at 2.60 Å) and 2 Ta at 2.01 and 2.24 Å", "O4": "3 Zn (1 at 1.96, 1 at 2.00 and 1 at 2.11 Å) and 1 Ta at 1.99 Å"}, "shortest_distances_of_other_pairs_Å": {"Zn–Zn": 2.94, "Co–Co": 3.1, "Zn–Ta": 3.16, "Ta–Ta": 3.22, "Co–Ta": 3.55}, "lowest_mixture_of_other_formulas": [{"formula": "CoTa2O6", "space_group": "P4_2/mnm", "share_of_atoms": 0.692, "formation_energy_eV_per_atom": -2.814}, {"formula": "ZnO", "space_group": "P6_3mc", "share_of_atoms": 0.308, "formation_energy_eV_per_atom": -1.71, "structure_is_from": "the Materials Project"}], "energy_above_that_mixture_meV_per_atom": 12}, "notes_on_the_results": {"notes": ["Another state ties with parallel spins, which are shown by convention.", "Through its 6 O, Zn shares a face with 1 Ta, edges with 6 Zn, and corners with 6 Ta. Through its 6 O, Co shares edges with 2 Co, and corners with 8 Ta. Through its 6 O, Ta shares a face with 1 Zn, edges with 2 Ta, and corners with 6 Zn and 4 Co.", "The magnetic order is undecided, since the lowest states are too close to rank with confidence.", "The gap depends on the order: in r²SCAN+U and on the same k-points, another state, with opposed spins and no net moment, has a gap that is 0.10 eV wider.", "Occupations of the d shells' natural orbitals, out of 1 for each spin, with U = 2.3 eV on Co: Co, majority 1.00 × 3, 0.99 × 2 and minority 0.99 × 2, 0.11, 0.10, 0.03.", "The electrons with a U may settle in several states, and this is the lowest that a search found in this cell.", "The band gap is indirect, from Γ to a point near k = (0.06, 0.23, −0.4). Both edges of the gap belong to the minority spin. The least direct gap within one spin lies at Γ. Here k is in the reciprocal axes of the conventional cell."]}, "run_times": {"relaxation_and_ground_state": ["The learned potential PET-OMat, first guess at the structure, which DFT may not use (26 atoms): 9 s on 4 vCPUs (Intel Xeon).", "r²SCAN+U single point, 16 runs (spin-polarised): from 9 s (26 atoms, 36 k-points) to 59 s (52 atoms, 80 k-points) on 16 vCPUs (AMD EPYC), summing to 5.9 min.", "r²SCAN+U single point, 7 runs (26 atoms, light settings): from 12 s (25 k-points) to 26 s (25 k-points, spin-polarised) on 4 vCPUs (AMD EPYC), summing to 2.3 min.", "r²SCAN+U search for the lowest filling of the orbitals, 2 runs (26 atoms, spin-polarised, light settings): 28 s (15 k-points) and 2.0 min (9 k-points) on 4 vCPUs (AMD EPYC).", "r²SCAN+U relaxation (26 atoms, 36 k-points, spin-polarised, 7 steps): 22 s on 16 vCPUs (AMD EPYC).", "r²SCAN+U single point with band energies, 4 runs (26 atoms, spin-polarised): from 13 s (25 k-points, bands at 19 k-points) to 39 s (160 k-points, bands at 62 k-points) on 16 vCPUs (AMD EPYC), summing to 1.8 min.", "r²SCAN+U+SOC single point with band energies (26 atoms, 25 k-points, bands at 19 k-points): 38 s on 16 vCPUs (AMD EPYC).", "Together these used 2.6 vCPU-hours."]}}